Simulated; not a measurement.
{"formula": "ZrSi2", "space_group": "Cmcm", "property": "core-level binding energy in X-ray photoemission", "of": {"line": "Si 2p3/2"}, "method": {"name": "HSE06 without the valence electrons' spin–orbit coupling, with a core electron lifted to the Fermi level on one atom in a supercell of 54 atoms, and the valence electrons relaxed (ΔSCF)", "program": "dft", "known_error": "In our tests without moments, this calculation in HSE06 missed 25 measured lines of B to Ti by 0.45 eV on average, mostly on the low side."}, "notes": ["The sites of Si are numbered as the structure lists them, and a value without a site is the mean over its atoms.", "The energies are the calculation's own, with no measured line to set their scale. In the supercell, the DFT code's search for a lower state of the electrons was off. Satellites, vibrations and surfaces are left out."], "structure": {"cell": {"a": 3.687, "b": 14.87, "c": 3.666}, "sites": [["Zr", "4c", 0, 0.1059, 0.25], ["Si", "4c", 0, 0.4483, 0.25], ["Si", "4c", 0, 0.7497, 0.25]], "relaxed_in": "r²SCAN", "starting_structure": "a measured one from the Crystallography Open Database"}, "values": {"binding_energy_from_the_fermi_level_eV": 99.41, "binding_energy_from_the_fermi_level_by_site_eV": {"Si1": 99.43, "Si2": 99.38}, "counted_from": "the Fermi level"}, "ground_state": {"method": "r²SCAN", "program": "dft", "energy_above_hull_meV_per_atom": 0, "magnetic_order": "none"}, "notes_on_the_results": {"notes": ["The same calculation in plain r²SCAN gives a mean of 100.98 eV. Part of that difference is the core's own, and alike in all of the element's crystals."]}, "run_times": {"this_property": ["HSE06 single point (6 atoms, 288 k-points): 58 s on 16 vCPUs (AMD EPYC).", "HSE06 ΔSCF core-level binding energy from a ground state and a spin-polarised core-hole run, 2 runs (54 atoms, 32 k-points): 25 to 30 min each on 32 vCPUs (Intel Xeon).", "r²SCAN single point (6 atoms, 288 k-points): 5 s on 4 vCPUs (AMD EPYC).", "r²SCAN ΔSCF core-level binding energy from a ground state and a spin-polarised core-hole run, 2 runs (54 atoms, 32 k-points): 2.0 to 2.2 min each on 16 vCPUs (AMD EPYC).", "Together these used 30 vCPU-hours."]}}